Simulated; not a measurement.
{"formula": "K3CuMg2Cl9", "space_group": "C2/m", "property": "magnetic ground state among collinear orders", "method": {"name": "r²SCAN", "program": "dft", "known_error": "On insulators without a U in our tests, it told rightly whether a magnet has a net moment or is an antiferromagnet in 124 of 135, missed measured ordered moments by 0.4 μB on average, and gave an order to 9 of 22 that really have none. Its competing phases and elements may have used any of our builds. Put on one zero, their energies agreed within 0.13 meV per atom in nine of ten, but about one magnetic run in fifty ended in another state."}, "notes": ["The moments are spins alone, and a site's is that within a sphere whose radius is about 0.4 of its atom's shortest bond.", "A label such as Cl3 counts that element's sites, in the structure's order."], "caution": "Some of these results are doubtful; see the notes after them.", "values": {"magnetic_order": "antiferromagnetic", "kind_of_order_is_decided_in_this_method": true, "net_moment_μB_per_formula_unit": 0.0, "site_moments_μB": {"Cu": [0.61, -0.61], "Cl3": [0.07, -0.07]}, "list_of_orders_from_another_structure_or_filling": [{"order": "parallel spins", "energy_meV_per_magnetic_atom": 0}, {"order": "spins opposed in none of the Cu–Cu pairs at 6.96 Å and all at 8.56 Å", "energy_meV_per_magnetic_atom": 0.9}, {"order": "spins opposed in 1/3 of the Cu–Cu pairs at 6.96 Å and none at 8.56 Å", "energy_meV_per_magnetic_atom": 19.7}, {"order": "spins opposed in 2/3 of the Cu–Cu pairs at 6.96 Å and all at 8.56 Å", "energy_meV_per_magnetic_atom": 36}, {"order": "the ground state's order (spins opposed in 2/3 of the Cu–Cu pairs at 6.96 Å and none at 8.56 Å)", "energy_meV_per_magnetic_atom": 36}]}, "structure": {"cell": {"a": 12.06, "b": 7.009, "c": 8.523, "beta": 92.12}, "sites": [["K", "2a", 0, 0, 0], ["K", "4i", 0.3412, 0, 0.3269], ["Cu", "2c", 0, 0, 0.5], ["Mg", "4i", 0.3298, 0, 0.8279], ["Cl", "2b", 0, 0.5, 0], ["Cl", "4e", 0.25, 0.25, 0], ["Cl", "4i", 0.1337, 0, 0.6909], ["Cl", "8j", 0.1059, 0.2528, 0.3511]], "relaxed_in": "r²SCAN", "starting_structure": "a calculated one from the Alexandria database"}, "ground_state": {"method": "r²SCAN", "program": "dft", "energy_above_hull_meV_per_atom": 45}, "notes_on_the_results": {"notes": ["By their coarse meshes of k-points, the list's energies can be several meV off.", "The runs in the list of orders had another structure, spin state or filling of the orbitals than the ground state, so their energies don't measure the coupling of its spins.", "The crystal's relaxation began in space group P-3m1 with 15 atoms in the primitive cell, and didn't keep that symmetry.", "Spins are opposed in all of the Cu–Cu pairs at 6.97 Å and in none at 7.01 Å. The spins form alternating (100) layers, 6.0 Å apart. With its spins parallel, the net moment is 1.00 μB per formula unit, which counts the spin outside the spheres too.", "This is the lowest state found from eight collinear starts. The list's distances and energies, per Cu, are from rougher runs with fewer k-points, on the structure to which parallel spins first relaxed. With the two compared states relaxed and with the full k-points, this state lies 3.1 meV per Cu below parallel spins. The list leaves out the state without moments, which lies at +206.", "This order ends lower than in the list, after a relaxation that strains the crystal by up to 2.1% and shifts atoms by up to 0.45 Å.", "Parallel spins gain 162 meV per Cu on leaving the crystal's symmetry, under which the electrons share a degenerate level's orbitals equally. That comes from filling some of those orbitals rather than others, together with the distortion, and mostly from the filling if the atoms hardly move. The comparison of the orders allows for it.", "Without a U, the gap in r²SCAN of a compound with moments on an open d shell can be several times too narrow."]}}